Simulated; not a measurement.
{"formula": "CrVO2Cl2", "space_group": "Pmm2", "property": "electric field gradients and quadrupole couplings", "method": {"name": "r²SCAN+U+rVV10 (U = 1 eV on Cr and 1 eV on V)", "program": "dft", "known_error": "In our tests on 74 crystals, none a known magnet or with a U, 83 quadrupole couplings lay typically 10% from the measured ones, but small ones can be far off, and in four salts with nearly degenerate d orbitals Fe's Mössbauer splittings were mostly 1.6 to 3 times too large."}, "notes": ["The gradients are for atoms at rest. Vzz is the tensor's principal value of largest size. A coupling is the size of eQVzz/h, for the isotope's tabulated quadrupole moment Q (Stone, IAEA, INDC(NDS)-0833, 2021). A site's number counts its element's sites in the structure's order.", "The gradients are those of the magnetic state, whose order, uneven filling of the orbitals or slight distortion can give a site a gradient or an asymmetry that the structure's symmetry forbids. Where it makes a site's atoms differ, the largest is given. An NQR line leaves out the hyperfine field of that order, which would split it.", "The remaining notes are on the crystal's structure and ground state.", "In our tests on oxides, the gap in r²SCAN with a U missed measured ones by 0.5 eV on average, and was about as often too wide as too narrow.", "r²SCAN+U+rVV10 can choose the wrong magnetic order, or give one to a crystal that really has none."], "caution": "The crystal's structure or ground state is in some doubt; see the notes after the results.", "structure": {"cell": {"a": 3.241, "b": 3.821, "c": 7.796}, "sites": [["Cr", "1a", 0, 0, 0], ["V", "1d", 0.5, 0.5, 0.2243], ["O", "1b", 0, 0.5, 0.0573], ["O", "1c", 0.5, 0, 0.1591], ["Cl", "1b", 0, 0.5, 0.4451], ["Cl", "1c", 0.5, 0, 0.7851]], "relaxed_in": "r²SCAN+U+rVV10 (U = 1 eV on Cr and 1 eV on V)", "starting_structure": "a calculated one from the Open Quantum Materials Database"}, "values": {"sites": {"Cr": {"Vzz_1e21_V_per_m2": -4.12, "asymmetry": 0.13, "isotope": "53Cr", "quadrupole_coupling_size_MHz": 14.9, "highest_NQR_line_MHz": 7.49}, "V": {"Vzz_1e21_V_per_m2": -6.55, "asymmetry": 0.26, "isotope": "51V", "quadrupole_coupling_size_MHz": 8.24, "highest_NQR_line_MHz": 1.75}, "O1": {"Vzz_1e21_V_per_m2": 2.44, "asymmetry": 0.29, "isotope": "17O", "quadrupole_coupling_size_MHz": 1.51, "highest_NQR_line_MHz": 0.446}, "O2": {"Vzz_1e21_V_per_m2": -1.31, "asymmetry": 0.42, "isotope": "17O", "quadrupole_coupling_size_MHz": 0.813, "highest_NQR_line_MHz": 0.236}, "Cl1": {"Vzz_1e21_V_per_m2": -5.12, "asymmetry": 0.19, "Vzz_axis": "along b", "isotope": "35Cl", "quadrupole_coupling_size_MHz": 10.1, "highest_NQR_line_MHz": 5.09}, "Cl2": {"Vzz_1e21_V_per_m2": -11.0, "asymmetry": 0.1, "Vzz_axis": "along b", "isotope": "35Cl", "quadrupole_coupling_size_MHz": 21.8, "highest_NQR_line_MHz": 10.9}}}, "ground_state": {"method": "r²SCAN+U+rVV10", "program": "dft", "energy_above_hull_meV_per_atom": 20, "magnetic_order": "ferrimagnetic"}, "notes_on_the_results": {"notes": ["By Löwdin's projections, Cl1's p orbital along the axis of Vzz holds 1.89 electrons, and the two across it 1.78 each on average; Cl2's p orbital along the axis of Vzz holds 1.93 electrons, and the two across it 1.74 each on average. These counts move charge from anions to cations, so they compare only between sites with like neighbours, and to about 0.03 electron. In our tests an imbalance of under 0.2 electron followed the gradient poorly.", "The remaining notes are on the crystal's structure and ground state.", "The electrons with a U may settle in several states, and this is the lowest that a search found in this cell."]}, "run_times": {"this_property": ["r²SCAN+U+rVV10 single point with electric field gradients (24 atoms, 128 k-points, spin-polarised): 1.9 min on 16 vCPUs (Intel Xeon).", "r²SCAN+U+rVV10 single point (24 atoms, 128 k-points, spin-polarised): 2.4 min on 16 vCPUs (Intel Xeon).", "Together these used 69 vCPU-minutes."]}}